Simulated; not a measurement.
{"formula": "TlV2O6", "space_group": "C2/m", "property": "electric field gradients and quadrupole couplings", "method": {"name": "r²SCAN", "program": "dft", "known_error": "In our tests on 74 crystals, 83 quadrupole couplings of various elements lay typically 10% from the measured ones, and within 25% four times in five, though small ones can be far off."}, "notes": ["The gradients are for atoms at rest. Vzz is the tensor's principal value of largest size. A coupling is the size of eQVzz/h, for the isotope's tabulated quadrupole moment Q (Stone, IAEA, INDC(NDS)-0833, 2021). A site's number counts its element's sites in the structure's order.", "Spin–orbit coupling is left out, which can move the gradients at and beside Tl. In our tests it moved some heavy elements' by next to nothing, and Bi's in Bi₂Se₃ by over half.", "We haven't compared a gradient at Tl with measurement, so the known error doesn't cover it."], "caution": "Some of these results are doubtful; see the notes after them.", "values": {"sites": {"Tl": {"Vzz_1e21_V_per_m2": -6.55, "asymmetry": 0.73}, "V": {"Vzz_1e21_V_per_m2": 1.77, "asymmetry": 0.4, "Vzz_axis": "along b", "isotope": "51V", "quadrupole_coupling_size_MHz": 2.23, "highest_NQR_line_MHz": 0.47}, "O1": {"Vzz_1e21_V_per_m2": -2.49, "asymmetry": 0.31, "isotope": "17O", "quadrupole_coupling_size_MHz": 1.54, "highest_NQR_line_MHz": 0.454}, "O2": {"Vzz_1e21_V_per_m2": -4.43, "asymmetry": 0.77, "isotope": "17O", "quadrupole_coupling_size_MHz": 2.74, "highest_NQR_line_MHz": 0.754}, "O3": {"Vzz_1e21_V_per_m2": -7.01, "asymmetry": 0.87, "isotope": "17O", "quadrupole_coupling_size_MHz": 4.34, "highest_NQR_line_MHz": 1.17}}}, "structure": {"cell": {"a": 10.064, "b": 3.634, "c": 7.338, "beta": 103.6}, "sites": [["Tl", "2a", 0, 0, 0], ["V", "4i", 0.2301, 0, 0.6617], ["O", "4i", 0.0814, 0, 0.7109], ["O", "4i", 0.2473, 0, 0.397], ["O", "4i", 0.3528, 0, 0.868]], "relaxed_in": "r²SCAN", "starting_structure": "a calculated one from the Alexandria database"}, "ground_state": {"method": "r²SCAN", "program": "dft", "energy_above_hull_meV_per_atom": 72, "magnetic_order": "none"}, "notes_on_the_results": {"notes": ["By Löwdin's projections, V's d orbitals hold 3.22 electrons, and dxy + dx²−y² − (dxz + dyz)/2 − dz² is +0.21, with z along the axis of Vzz. These counts move charge from anions to cations, so they compare only between sites with like neighbours, and to about 0.03 electron. A positive imbalance makes Vzz more positive, but uneven p orbitals, which aren't counted, often outweigh it.", "At Tl, O1, O2 and O3, a coarser mesh of k-points may change the gradient by up to a quarter, or by 0.04 × 10²¹ V/m² where it is small.", "Where the asymmetry is near 1, Vzz's sign and axis say little."]}, "run_times": {"this_property": ["r²SCAN single point with electric field gradients, 2 runs (9 atoms): 13 s (1,620 k-points) and 28 s (3,240 k-points) on 16 vCPUs (Intel Xeon).", "r²SCAN single point (9 atoms, 768 k-points): 10 s on 16 vCPUs (Intel Xeon).", "Together these used 14 vCPU-minutes."]}}